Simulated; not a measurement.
{"film": "amorphous In–Ga–Zn oxide (In:Ga:Zn = 2:1:1)", "defect": "one H in an oxygen vacancy", "method": "Plane-wave PAW DFT in VASP 6.6.1, with the potentials In_d, Ga_d_GW, Zn, O and H, at 450 eV, in a periodic amorphous cell of about 72 metal atoms, made self-consistent at the one k-point (¼, ¼, ¼). Each run begins with a rough one in PBEsol, which in a charged cell gives a BRMIX warning, as it starts from neutral atoms. Every run is a single point at a structure that r²SCAN relaxed in our DFT code, in a cell that a learned potential had quenched. A defect's structure is a minimum from a search about one site. It needn't be the lowest there, nor its charge the stable one. The cell has one defect for about 100 O, and a uniform background cancels any charge. Its O are matched to the perfect film's by the least movement, which also names any vacant site, and a distance from the defect is from the nearest of that site and its H. r²SCAN and LAK are meta-GGAs, and HSE06 is a screened hybrid. A quadrupole coupling, as NMR sees it, is C_Q = eQV_zz/h, where V_zz is the largest principal value in size of the electric field gradient at the nucleus, with the atoms at rest and no spin. η is that tensor's asymmetry, from 0 to 1, and near 1 the sign of C_Q means little. Q is 2.85783 for ²H, −25.58 for ¹⁷O, 772 for ¹¹⁵In, 107 for ⁷¹Ga and 122 for ⁶⁷Zn, in mb (Pyykkö, Mol. Phys. 116, 1328, 2018), the last good to 8%. The cores are frozen, so their polarisation is left out. The atoms described are any H, any hydroxyl's O, the nearest metal to any H on metal and, where electrons are trapped, the nearby metal or pair of metals whose spheres gain most s electrons in r²SCAN. Beside an H, those must also match the metals that hold the electrons in our DFT code. If that leaves no O or no metal, the most changed one is added, which is that within 4 Å whose 1s level the defect moves most, up or down. In, Ga and Zn count as bonded to O within 2.65, 2.35 and 2.5 Å, and to H within 2.45, 2.2 and 2.25, and H to O within 1.3.", "film's_making": "The film is modelled by 8 cubic, periodic and stoichiometric cells of 171 atoms, with no surface and no hydrogen of their own. A learned potential cooled each from a melt, at 10 K/ps from 1,900 to 700 K, at no pressure. r²SCAN relaxed the cells to zero pressure, though a cube keeps a shear stress of about 1 GPa, and aged them: it put a vacancy (neutral, and +2) or a proton at each O, or a hydride beside each metal atom, relaxed, undid that and relaxed again, and kept any form that was over 0.04 eV lower with no O–O or metal–metal bond. A wider search can still find lower ones. A sputtered or ALD film isn't made so, and its structure may differ.", "known_errors": "Against PySCF's r²SCAN with all electrons in 11 small molecules, the gradients at In, Ga and Zn were on average 10 to 12% too small with the usual potentials, and 2 to 4% with semicore ones, which free the next s and p shells. With either they were about 4% too small at O, and 3% too large at H. In four cells of amorphous InGaZnO₄, semicore potentials raised In's by 10%, Ga's by 9% and Zn's by 4%. No value here is corrected for that. In five defects' cells with the usual potentials, a cutoff of 600 eV or four k-points moved an element's in r²SCAN by under 1% on average. No larger cell was tried, and no second code has repeated a film.", "lab_check": "Against seven measured couplings of Zn, Ga and O in crystalline oxides and hydroxides, r²SCAN's median miss was 20%, which misses our bar of 15%, LAK's 20% and HSE06's 18%. r²SCAN's were 20 to 26% too small at three Ga, 43% at the one Zn, and up to 17% too large at three O. With semicore potentials, which we tried afterwards, its median miss was 18%. We found none at In or H, or in a film.", "series": "Quadrupole couplings: single H atoms in oxygen vacancies in amorphous In–Ga–Zn oxide (In:Ga:Zn = 2:1:1)", "cell": {"name": "cell 6, site 99", "atoms_with_no_defect": "In36 Ga18 Zn18 O99", "side_Å": 13.0, "film's_density_g/cm³": 6.1}, "charge": "−1", "hydrogen_is": "H on metal", "metals_about_the_vacant_site_in_the_perfect_film": "In2Ga", "atoms_within_4_Å_of_the_defect_or_described_below,_by_their_numbers_in_this_cell,_xyz_in_Å": "the vacant site: 0.67 1.91 -0.68; H 170: 0.00 0.00 0.00; Ga 36: -0.32 3.05 -0.79; In 8: -0.54 0.17 -1.64; In 33: 2.36 2.29 -0.89; O 153: -1.50 2.04 -1.89; O 155: -0.61 0.36 2.45; O 144: -1.26 3.29 0.79; In 13: -1.08 -1.58 2.04; O 131: 1.82 -2.17 0.21; O 105: -2.31 -1.09 -1.25; O 124: 1.50 -0.58 -2.44; O 122: -0.06 4.78 -1.47; O 117: 0.57 1.90 -3.78; Ga 51: 2.75 -1.26 -1.11; O 163: 3.54 0.40 -0.94; Ga 39: 1.05 0.75 3.21; O 136: -1.25 -3.14 0.74; O 160: 2.59 0.57 2.23; O 95: 3.29 2.50 -2.90; Zn 70: -3.50 -0.12 -0.16; O 169: 0.93 -1.81 2.96; O 83: 4.09 2.49 0.35; O 94: 2.92 4.75 -1.18; Zn 59: -1.82 -2.97 -1.24; In 30: -1.73 2.12 2.51; O 135: -0.02 -3.22 -2.00; In 12: 2.86 -1.58 2.02; O 114: -1.16 -0.46 -3.64; O 96: -3.34 -1.28 1.47; In 21: 2.43 0.81 -3.95; Zn 58: 1.40 5.71 -0.46; In 27: 0.61 -3.90 0.01", "about_this_form": ["Its H is bonded as at charge +1, and metals nearby trap the two further electrons. Except in Ga-rich films with no In, such forms nearly always lie over their site's form at +1 in HSE06, even with the Fermi level at the conduction edge."], "nuclei": [{"nucleus": "²H of atom 170", "is": "an H on metal", "neighbours_(and_how_many_O_each_metal_has)": "In at 1.74 Å (4 O); nearest O at 2.55 and 2.84 Å", "C_Q_MHz": {"r²SCAN": 0.057, "LAK": 0.059, "HSE06": 0.057}, "η": {"r²SCAN": 0.1, "LAK": 0.1, "HSE06": 0.1}}, {"nucleus": "¹⁷O of atom 117", "is": "the most changed O within 4 Å", "neighbours_(and_how_many_O_each_metal_has)": "Ga at 1.84 Å (4 O), In at 2.15 Å (5 O), In at 2.16 Å (6 O)", "from_the_defect_Å": 3.11, "in_the_perfect_film": "Ga at 1.87 Å (4 O), In at 2.22 Å (6 O), In at 2.23 Å (5 O), In at 2.34 Å (6 O)", "moved_from_there_Å": 0.12, "in_the_perfect_film_in_r²SCAN": {"C_Q_MHz": -3.58, "η": 0.06}, "C_Q_MHz": {"r²SCAN": -4.01, "LAK": -3.84, "HSE06": -4.13}, "η": {"r²SCAN": 0.77, "LAK": 0.73, "HSE06": 0.8}}, {"nucleus": "¹¹⁵In of atom 8", "is": "the nearest metal to an H on metal", "neighbours": "O at 2.12, 2.18, 2.21 and 2.31 Å; H at 1.74 Å; nearest metal Ga at 3.02 Å", "from_the_defect_Å": 1.74, "in_the_perfect_film": "O at 2.14, 2.14, 2.16, 2.20, 2.21 and 2.34 Å; nearest metal Ga at 2.92 Å", "moved_from_there_Å": 0.52, "in_the_perfect_film_in_r²SCAN": {"C_Q_MHz": 173, "η": 0.41}, "C_Q_MHz": {"r²SCAN": -398, "LAK": -393, "HSE06": -414}, "η": {"r²SCAN": 0.32, "LAK": 0.32, "HSE06": 0.32}}, {"nucleus": "¹¹⁵In of atom 33", "is": "a metal with a share of the trapped electrons", "neighbours": "O at 2.14, 2.23, 2.23 and 2.54 Å; nearest metal Ga at 2.80 Å", "from_the_defect_Å": 1.75, "in_the_perfect_film": "O at 2.05, 2.07, 2.14, 2.14 and 2.26 Å; nearest metal Ga at 3.17 Å", "moved_from_there_Å": 0.31, "s_electrons_gained_in_r²SCAN": 0.15, "in_the_perfect_film_in_r²SCAN": {"C_Q_MHz": -147, "η": 0.11}, "C_Q_MHz": {"r²SCAN": -367, "LAK": -378, "HSE06": -391}, "η": {"r²SCAN": 0.32, "LAK": 0.31, "HSE06": 0.3}}, {"nucleus": "⁷¹Ga of atom 36", "is": "a metal with a share of the trapped electrons", "neighbours": "O at 1.85, 1.87 and 1.90 Å; nearest metal In at 2.80 Å", "from_the_defect_Å": 1.52, "in_the_perfect_film": "O at 1.81, 1.85, 1.86 and 1.87 Å; nearest metal In at 2.92 Å", "moved_from_there_Å": 0.41, "s_electrons_gained_in_r²SCAN": 0.05, "in_the_perfect_film_in_r²SCAN": {"C_Q_MHz": -12.4, "η": 0.97}, "C_Q_MHz": {"r²SCAN": -8.4, "LAK": -8.9, "HSE06": -8.8}, "η": {"r²SCAN": 0.71, "LAK": 0.53, "HSE06": 0.76}}], "other_atoms_within_4_Å": {"columns": "the atom (and its neighbours), its distance from the defect in Å, C_Q in MHz in the perfect film in r²SCAN, the same here in r²SCAN, LAK and HSE06, and η here in r²SCAN", "rows": ["O 153 (InGaZn) 2.49 4.81 5.94 5.62 6.13 0.75", "O 155 (In2Ga) 2.55 5.37 5.65 5.23 5.95 0.23", "O 144 (InGaZn) 2.79 4.01 4.86 4.45 5.08 0.50", "In 13 (5 O) 2.80 -339 -346 -345 -366 0.38", "O 131 (In2Ga) 2.84 4.95 5.60 5.22 5.84 0.66", "O 105 (InZn3) 2.85 4.37 3.58 3.51 3.62 0.75", "O 124 (In3Ga) 2.92 -1.49 1.48 1.44 1.55 0.77", "O 122 (Ga2Zn) 3.07 4.65 4.77 4.48 -4.97 1.00", "Ga 51 (4 O) 3.22 21.6 17.1 17.3 17.6 0.87", "O 163 (InGa2) 3.25 4.99 4.88 4.54 5.12 0.61", "Ga 39 (4 O) 3.45 21.3 19.9 20.0 20.5 0.88", "O 136 (In2Zn) 3.46 -3.56 -3.86 -3.60 -4.06 0.92", "O 160 (In2Ga) 3.47 5.44 5.34 4.96 5.59 0.52", "O 95 (In3Zn) 3.48 -1.80 -2.05 -1.91 -2.24 0.74", "Zn 70 (3 O, was 4 O) 3.50 -37.6 48.2 49.1 49.0 0.74", "O 169 (In2Ga) 3.60 3.79 3.74 3.47 3.94 0.18", "O 83 (In3Ga) 3.62 3.25 2.92 2.78 3.09 0.76", "O 94 (In3Zn) 3.66 2.29 -2.97 -2.88 -3.11 0.97", "Zn 59 (5 O) 3.70 -7.0 -10.5 -10.8 -11.0 0.75", "In 30 (6 O) 3.72 200 234 232 247 0.31", "O 135 (In2Zn2) 3.79 4.54 4.31 4.01 4.51 0.36", "In 12 (5 O, was 6 O) 3.84 256 270 268 285 0.26", "O 114 (In3Zn) 3.85 -1.55 -1.80 -1.80 -1.90 0.14", "O 96 (In2GaZn) 3.87 2.51 2.19 2.07 2.27 0.24", "In 21 (6 O) 3.87 138 137 136 146 0.40", "Zn 58 (4 O) 3.88 -13.2 15.1 15.3 15.4 0.87", "In 27 (6 O) 3.95 98 108 107 113 0.31"]}, "run_times": ["r²SCAN ground state, with core levels and field gradients, in VASP, 2 runs (171 atoms): 451 to 719 s each on 16 vCPUs (AMD EPYC).", "LAK ground state, with core levels and field gradients, in VASP (171 atoms): 629 s on 16 vCPUs (AMD EPYC).", "HSE06 ground state, with core levels and field gradients, in VASP (171 atoms): 4,313 s on 16 vCPUs (AMD EPYC)."]}